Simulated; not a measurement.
{"formula": "ScSe2", "space_group": "C2/m", "property": "effective masses", "method": {"name": "r²SCAN without spin–orbit coupling or phonons, as the bare bands' conductivity masses, averaged over each edge's carriers at 300 K", "program": "The DFT code and BoltzTraP2 26.3.1"}, "notes": ["A carrier's mass is the harmonic mean over directions.", "The distance to the next band is the least at one k-point, among the states within 0.1 eV of the edge.", "Coordinates of k are in the reciprocal axes of the conventional cell."], "caution": "Some of these results are doubtful; see the notes after them.", "values": {"electron_mass_mₑ": 0.51, "electron_masses_by_direction_mₑ": {"at 19° from the normal to the ab plane": 0.31, "along b": 0.58, "at 19° from a": 1.2}, "electron_density_of_states_mass_mₑ": 0.91, "effective_density_of_conduction_states_at_300_K_per_cm3": 2.2e+19, "conduction_bottom_at": "near k = (0, 0.33, 0)", "distance_to_the_next_conduction_band_eV": 0.66, "hole_mass_mₑ": 0.43, "hole_masses_by_direction_mₑ": {"along b": 0.23, "at 24° from the normal to the ab plane": 0.44, "at 24° from a": 2.8}, "hole_density_of_states_mass_mₑ": 0.65, "effective_density_of_valence_states_at_300_K_per_cm3": 1.3e+19, "valence_top_at": "zone-boundary point k = (1, 0, 0)", "distance_to_the_next_valence_band_eV": 0.63}, "structure": {"cell": {"a": 14.258, "b": 3.891, "c": 5.368, "beta": 99.62}, "sites": [["Sc", "4i", 0.1761, 0, 0.2167], ["Se", "4i", 0.1872, 0, 0.7227], ["Se", "4i", 0.4589, 0, 0.7885]], "relaxed_in": "r²SCAN", "starting_structure": "a calculated one from the Alexandria database"}, "ground_state": {"method": "r²SCAN", "program": "dft", "energy_above_hull_meV_per_atom": 58, "magnetic_order": "none"}, "notes_on_the_results": {"notes": ["The gap of these bands, 0.41 eV, is well under HSE06's with spin–orbit coupling, 0.88, so a light band's mass is probably too light.", "The remaining notes are on the crystal's structure and ground state.", "In r²SCAN, a gap as narrow as this crystal's is often half the real one, or less."], "on_the_method": {"known_error": "These bands' gap is far from HSE06's, which our tests don't cover, and a light band's mass can then be off by a factor of two or more."}}, "run_times": {"this_property": ["r²SCAN single point with band energies, 2 runs (6 atoms, 162 k-points): 8 s (bands at 1 k-point) and 14 s (bands at 104 k-points) on 4 vCPUs (AMD EPYC).", "r²SCAN single point with band energies, 4 runs (6 atoms, 162 k-points): from 6 s to 7 s (both of those: bands at 320 k-points) on 16 vCPUs (AMD EPYC), summing to 27 s.", "BoltzTraP2, band interpolation and Boltzmann transport (6 atoms, 3 bands, 604 irreducible k-points): 7 s on 4 vCPUs (AMD EPYC).", "Together these used 9.1 vCPU-minutes."]}}